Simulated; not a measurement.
{"formula": "BaSrMgAsP", "space_group": "Cmc2_1", "property": "Seebeck coefficient against doping and temperature", "of": {"carriers": "holes"}, "method": {"name": "Boltzmann equation at a constant relaxation time, on r²SCAN's bands with spin–orbit coupling and without rVV10", "program": "The DFT code and BoltzTraP2 26.3.1", "known_error": "In our only tests with gaps over 1 eV in r²SCAN, on three oxides and TiCoSb, whose gaps reach 2.2 eV, it fell short of all 14 measured coefficients, typically by a third. Our checks add no k-points between the lines that a note describes, so a value can occasionally be off by several times what they show, above all where many bands cross near an edge, as in a supercell."}, "notes": ["Each mass is that of one parabolic band with as many holes and the same conductivity or Seebeck coefficient.", "The values without an axis are for grains of all orientations side by side.", "While one sign of carrier conducts, the coefficient depends on how the relaxation time changes with energy, and not on its length. The second set of values has scattering in proportion to the density of states, which in doped crystals missed measurements by more, nearly always falling short, and sometimes had the wrong sign.", "Doping only moves the Fermi level in the static crystal's bands, which is crude at 10²¹ per cm³. Phonon drag and polarons are left out, and whether the crystal can be so doped or so heated isn't calculated.", "The remaining notes are on the crystal's structure and ground state.", "The gap in r²SCAN+rVV10 is typically 20 to 30% too narrow, by our tests."], "values": {"net_doping_per_cm3": [1e+18, 1e+19, 1e+20, 1e+21], "seebeck_coefficient_microvolt_per_K": {"300 K": [452, 264, 132, 52], "600 K": [601, 406, 229, 94], "900 K": [675, 481, 290, 126]}, "seebeck_coefficient_with_scattering_by_density_of_states_microvolt_per_K": {"300 K": [364, 174, 43, 22], "600 K": [485, 290, 119, 36], "900 K": [556, 368, 183, 54]}, "seebeck_coefficient_by_axis_microvolt_per_K": {"a": {"300 K": [469, 283, 149, 54], "600 K": [620, 424, 243, 102], "900 K": [689, 497, 305, 140]}, "b": {"300 K": [458, 268, 123, 69], "600 K": [601, 405, 229, 114], "900 K": [685, 490, 301, 143]}, "c": {"300 K": [441, 253, 124, 44], "600 K": [589, 394, 218, 77], "900 K": [660, 464, 274, 104]}}, "conductivity_over_relaxation_time_1e18_per_ohm_m_s": {"300 K": [0.041, 0.4, 3.2, 23], "600 K": [0.031, 0.31, 2.8, 22], "900 K": [0.025, 0.25, 2.4, 20]}, "conductivity_over_relaxation_time_by_axis_1e18_per_ohm_m_s": {"a": {"300 K": [0.034, 0.33, 3.1, 26], "600 K": [0.03, 0.3, 2.9, 25], "900 K": [0.027, 0.27, 2.6, 23]}, "b": {"300 K": [0.023, 0.22, 1.8, 12], "600 K": [0.017, 0.17, 1.6, 13], "900 K": [0.014, 0.14, 1.4, 12]}, "c": {"300 K": [0.067, 0.63, 4.7, 32], "600 K": [0.046, 0.45, 4.1, 29], "900 K": [0.035, 0.35, 3.3, 24]}}, "undoped_seebeck_coefficient_microvolt_per_K": {"600 K": -427, "900 K": -329}, "undoped_seebeck_coefficient_with_scattering_by_density_of_states_microvolt_per_K": {"600 K": -814, "900 K": -618}, "undoped_seebeck_coefficient_by_axis_microvolt_per_K": {"a": {"600 K": -770, "900 K": -543}, "b": {"600 K": -279, "900 K": -186}, "c": {"600 K": 195, "900 K": 62}}, "undoped_conductivity_over_relaxation_time_1e18_per_ohm_m_s": {"600 K": 1.9e-05, "900 K": 0.0022}, "undoped_conductivity_over_relaxation_time_by_axis_1e18_per_ohm_m_s": {"a": {"600 K": 3.2e-05, "900 K": 0.0039}, "b": {"600 K": 8.7e-06, "900 K": 0.001}, "c": {"600 K": 1.5e-05, "900 K": 0.0018}}, "undoped_carriers_of_each_sign_per_cm3": {"600 K": 190000000000000.0, "900 K": 2.5e+16}, "fermi_level_below_the_valence_band_top_eV": {"300 K": [-0.07, 0.0, 0.09, 0.26], "600 K": [-0.21, -0.09, 0.04, 0.24], "900 K": [-0.39, -0.21, -0.03, 0.21]}, "conductivity_mass_in_electron_masses": {"300 K": [0.68, 0.71, 0.87, 1.2], "600 K": [0.91, 0.92, 0.99, 1.3], "900 K": [1.1, 1.1, 1.2, 1.4]}, "seebeck_mass_in_electron_masses": {"300 K": [0.72, 0.76, 1.1, 1.7], "600 K": [1.2, 1.2, 1.3, 1.7], "900 K": [1.4, 1.4, 1.5, 1.6]}, "highest_power_factor_over_relaxation_time_1e10_W_per_m_K2_s": {"300 K": 7.2, "600 K": 21, "900 K": 32}, "doping_at_that_power_factor_per_cm3": {"300 K": 4e+20, "600 K": 5e+20, "900 K": 7e+20}, "seebeck_coefficient_at_that_power_factor_microvolt_per_K": {"300 K": 85, "600 K": 126, "900 K": 154}, "with_a_coefficient_of_at_least_100_microvolt_per_K": {"highest_power_factor_over_relaxation_time_1e10_W_per_m_K2_s": {"300 K": 6.9}, "doping_at_that_power_factor_per_cm3": {"300 K": 2e+20}, "seebeck_coefficient_at_that_power_factor_microvolt_per_K": {"300 K": 101}}, "gap_of_these_bands_eV": 1.27}, "structure": {"cell": {"a": 4.484, "b": 17.455, "c": 7.426}, "sites": [["Ba", "4a", 0, 0.1996, 0], ["Sr", "4a", 0, 0.0311, 0.3045], ["Mg", "4a", 0, 0.409, 0.155], ["As", "4a", 0, 0.1649, 0.5683], ["P", "4a", 0, 0.4462, 0.5091]], "relaxed_in": "r²SCAN+rVV10", "starting_structure": "a calculated one from the Open Quantum Materials Database"}, "ground_state": {"method": "r²SCAN+rVV10", "program": "dft", "energy_above_hull_meV_per_atom": 3, "magnetic_order": "none"}, "notes_on_the_results": {"notes": ["The bands have a gap of 1.27 eV, against a gap of 1.29 eV without spin–orbit coupling.", "Within 0.3 eV of their top, the valence bands have maxima at Γ (one valley), at Γ (one valley, 0.09 eV lower) and at Γ (one valley, 0.24 eV lower).", "The sums count the calculated bands' states within 1.2 eV of the band edges, with BoltzTraP2's limit on the Fermi function's argument (fd._FD_XMAX) set to 60. For the second set, our script finds the mean squared velocity at each energy in bins of 0.005 meV, on up to eight randomly shifted k-meshes.", "BoltzTraP2 interpolated the bands from 316 k-points that symmetry leaves distinct, and misses further points near the edges by about 1 meV. The crystal's lattice planes lie up to 8.7 Å apart, so each k-point near a band edge was put on a line of 16 across the zone, at right angles to those planes. As a check, the sums were repeated with lines of half as many, and with a Fourier series that is smoother from one line to the next, each time with other random shifts. That changes the given tables of Seebeck coefficients and conductivities by 1% or less, with a coefficient's size taken as at least 86 μV/K and at most 500.", "The undoped values hang on the gap, and the coefficient above all on the assumption that electrons and holes have the same relaxation time. At 600 and 900 K they hold only for a perfect crystal, since a real one's defects can outnumber so few carriers. At 300 K so few carriers cross the gap that they aren't given.", "The highest power factor is sought among the dopings of 10¹⁷ to 10²¹ per cm³ that give the coefficient the carriers' own sign, and leave the Fermi level within 0.5 eV of the gap. At 300 K its coefficient is under 100 μV/K in size, so the carriers' own conduction of heat would leave a poor thermoelectric."]}, "run_times": {"this_property": ["r²SCAN single point, 2 runs (10 atoms): 10 s (36 k-points) and 21 s (160 k-points) on 4 vCPUs (AMD EPYC).", "r²SCAN single point with band energies, 2 runs (10 atoms, 36 k-points): 17 s (bands at 8 k-points) and 27 s (bands at 62 k-points) on 4 vCPUs (AMD EPYC).", "r²SCAN+SOC single point with band energies, 3 runs (10 atoms, 36 k-points): from 28 s (bands at 54 k-points) to 49 s (bands at 37 k-points) on 16 vCPUs (Intel Xeon), summing to 1.9 min.", "r²SCAN+SOC single point with band energies (10 atoms, 36 k-points, bands at 177 k-points): 77 s on 16 vCPUs (Intel Xeon).", "BoltzTraP2, band interpolation and Boltzmann transport, 3 runs (10 atoms, 22 bands): from 17 s to 19 s (both of those: 316 irreducible k-points) on 4 vCPUs (Intel Xeon), summing to 54 s.", "BoltzTraP2, band interpolation and search for valleys (10 atoms, 22 bands, 145 irreducible k-points): 2 s on 4 vCPUs (Intel Xeon).", "Together these used 60 vCPU-minutes."]}}